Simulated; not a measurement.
{"material": "amorphous SiO₂/largely crystalline HfO₂ with an oxide layer of 50% Ge and 50% Tl", "family": "dipole layers between amorphous silica and largely crystalline hafnia", "design": {"dopant": "Tl", "codopant": "Ge", "share": 50}, "added_cations_1e14_per_cm2": {"Ge": 3.63, "Tl": 3.63}, "method": "Learned potentials made this structure. NEP89 quenched the two films, and PET-MAD relaxed them, and then, with every mass set to 25 u, melted the middle of the stack at 5000 K, held it at 3200 K for 4.5 ps, cooled it to 1400 K in 9 ps and then to 100 K, and relaxed it. r²SCAN at 500 eV (PAW, Γ point, dipole correction) then relaxed it for up to 12 steps, towards 0.12 eV/Å. Atoms tagged 0 stayed where the potentials put them, and those tagged 2 moved as one body. The undoped stacks' and crystalline oxides' values were calculated beforehand in the DFT code, with the same PAW files. A threshold shift is the vacuum step of a blank, which is the same stack with a layer of HfO₂, less this stack's.", "check_against_measurements": "This method missed its check: for six elements, differences between mean shifts were 0.32 V off, where 0.25 was allowed and predicting no change gives 0.44. That supports a large change's direction, and not its size. The other quantities are unchecked. No measured shift was compared for Ge. No measured shift was compared for Tl.", "limits": "There is no silicon channel, gate metal or fixed charge, and the layer was put at the interface by hand. The potentials have no explicit long-range electrostatics. PET-MAD's energies favour large dipoles more than r²SCAN's do, so it probably exaggerates differences between layers. The slab's free faces can set its gap. The melt's height is fixed by an assumed volume for each oxide, which the added thickness mostly repeats.", "note": "This is one small glass. Its step scatters from glass to glass by 0.6 to 1.2 V, depending on the layer, so only the mean of many is a prediction. A state's shares are as the DFT code divides it among the atoms, and another division would give other shares.", "zero_of_the_shifts": "The blank only adds HfO₂ to HfO₂, which should shift nothing, yet its vacuum step lies 0.26 ± 0.05 V from that of the stack with no layer, for an unknown cause. So the zero of these shifts is unsure by about that much, and those from the blank were mostly more negative than the measured ones.", "threshold_shift_of_all_cells_V": {"mean": -0.809, "standard_error": 0.084, "cells": 128, "mean_from_the_stack_with_no_layer": -0.544}, "r2SCAN": {"vacuum_step_hafnia_less_silica_eV": 0.28, "slab_gap_eV": 3.317, "highest_filled_state_shares": {"Si": 0.0, "O": 0.95, "Hf": 0.04, "Tl": 0.01, "Ge": 0.0}, "lowest_empty_state_shares": {"Si": 0.11, "O": 0.56, "Hf": 0.01, "Tl": 0.1, "Ge": 0.21}, "threshold_shift_V": -1.806, "largest_force_left_eV_per_angstrom": 0.099, "dopants": {"Ge": {"effective_coordination_number": 3.98, "oxygen_bond_angstrom": 1.756, "share_of_its_oxygens_on_Si": 0.47, "share_of_its_oxygens_on_Hf": 0.47}, "Tl": {"effective_coordination_number": 3.93, "oxygen_bond_angstrom": 2.657, "share_of_its_oxygens_on_Si": 0.26, "share_of_its_oxygens_on_Hf": 0.74}}, "Si_O_Si_bridges": 43, "oxygens_on_one_Si": 10, "O_O_bonds": 0}, "structure_from_the_learned_potentials": {"cell_angstrom": [10.5, 10.5, 29.0], "elements": "Si Si O O Si O Si O Si Si O O O O O O Si O O Si O O Si O O O O O Si O O O O Si O O Si Si O O Si O Si Si O O Si Si O O O O O O Si O O O O O O O Si O O Si O Si Si O O Si O O O Hf Hf O Hf Hf O Hf Hf O O O O O O Hf O O O O O O O O O Hf Hf O O O Hf Hf O O O Hf O O O O Hf O Hf O O Hf Hf O Hf Hf Hf Hf O O O O O Hf O Hf O O O O O Hf O O O Hf O O O O O Tl Tl Ge Tl O Tl O Ge Ge O O Ge O", "tags": "101011110001111000100001101100000001100111100011101010011100011000010001112212221112122122111221222121121112122221211122121121211122221121211122111111111111111111", "positions_angstrom": [[0.631, 4.038, 11.972], [3.743, 7.962, 6.229], [1.094, 8.726, 15.021], [6.683, 7.696, 8.124], [9.024, 6.407, 11.833], [1.194, 7.759, 9.594], [6.331, 9.632, 12.151], [2.71, 5.62, 9.278], [7.82, 4.75, 7.282], [2.595, 2.684, 7.558], [5.491, 1.182, 6.395], [0.816, 0.822, 15.096], [3.854, 8.979, 15.319], [5.536, 10.478, 13.279], [5.909, 9.949, 10.609], [7.615, 5.301, 8.8], [2.109, 6.927, 8.538], [10.08, 1.79, 8.395], [9.213, 7.776, 12.67], [6.416, 6.373, 9.008], [4.412, 10.348, 8.357], [3.906, 3.559, 7.878], [4.159, 0.345, 6.821], [7.886, 10.05, 12.279], [0.15, 5.514, 17.705], [9.396, 4.462, 7.119], [4.039, 1.188, 10.611], [2.325, 2.019, 12.754], [6.806, 7.455, 6.512], [1.114, 6.364, 7.406], [6.284, 1.548, 8.892], [2.072, 2.208, 8.995], [2.573, 7.153, 5.377], [4.028, 4.717, 8.999], [5.128, 5.672, 8.346], [0.282, 3.22, 10.606], [10.08, 8.029, 9.625], [6.64, 1.864, 7.326], [7.368, 5.939, 6.257], [2.191, 4.595, 12.064], [0.132, 9.941, 14.635], [7.519, 5.831, 12.239], [9.323, 9.312, 12.137], [9.496, 8.738, 6.584], [3.752, 9.564, 5.929], [1.523, 3.654, 6.885], [3.224, 2.546, 14.02], [0.645, 1.945, 9.654], [4.357, 4.156, 10.515], [0.493, 5.216, 5.189], [4.737, 5.829, 12.476], [6.892, 3.44, 7.049], [0.014, 3.101, 13.189], [9.544, 8.254, 8.145], [1.056, 6.641, 5.814], [9.211, 6.812, 10.271], [9.757, 9.298, 10.576], [1.097, 0.705, 10.65], [3.296, 7.754, 7.793], [2.926, 1.389, 6.668], [8.011, 1.134, 6.929], [10.377, 10.102, 13.036], [3.834, 4.528, 12.022], [10.473, 7.84, 5.632], [5.292, 7.533, 5.896], [9.605, 1.288, 6.901], [10.063, 10.273, 6.519], [5.176, 0.53, 9.624], [0.107, 3.94, 6.181], [7.954, 8.522, 6.042], [10.096, 2.412, 5.792], [6.082, 6.608, 12.018], [3.498, 1.775, 19.618], [0.764, 9.394, 20.164], [2.118, 4.057, 21.994], [8.838, 0.556, 23.376], [6.768, 4.197, 19.335], [4.836, 7.562, 21.8], [3.591, 0.558, 23.385], [6.252, 2.308, 22.275], [8.857, 7.147, 19.107], [2.214, 8.528, 16.654], [1.711, 5.007, 16.457], [10.089, 4.061, 21.79], [2.569, 3.318, 15.297], [10.088, 0.559, 21.794], [4.887, 2.312, 23.752], [6.294, 9.255, 20.118], [4.837, 0.562, 21.798], [1.005, 5.808, 22.276], [8.77, 6.924, 15.937], [7.604, 8.903, 17.488], [5.605, 0.592, 17.76], [10.086, 7.56, 21.79], [2.117, 7.56, 21.995], [0.134, 3.199, 16.292], [10.135, 2.311, 23.75], [7.695, 9.309, 23.799], [7.695, 5.804, 23.805], [1.58, 1.696, 16.634], [6.252, 9.308, 22.278], [7.049, 5.546, 17.725], [4.98, 3.998, 18.551], [2.444, 2.309, 23.811], [0.239, 7.552, 19.409], [1.895, 0.488, 19.479], [1.073, 2.41, 20.246], [2.446, 9.309, 23.81], [6.333, 2.278, 20.147], [3.59, 7.559, 23.387], [7.367, 0.558, 21.984], [4.837, 4.066, 21.8], [2.117, 0.559, 21.997], [3.35, 5.758, 20.17], [1.004, 2.308, 22.279], [3.8, 1.227, 14.78], [8.773, 5.222, 16.891], [6.427, 5.928, 20.212], [10.136, 9.305, 23.75], [8.841, 7.555, 23.377], [0.177, 3.989, 19.342], [7.694, 2.306, 23.799], [5.156, 0.539, 19.574], [6.933, 7.659, 18.991], [1.003, 9.308, 22.279], [3.8, 7.636, 19.78], [7.367, 4.059, 21.985], [0.548, 5.338, 14.865], [0.094, 8.521, 17.494], [5.035, 7.516, 18.284], [7.364, 7.556, 21.992], [3.59, 4.058, 23.386], [10.136, 5.806, 23.747], [8.84, 4.056, 23.375], [0.7, 5.707, 20.189], [2.052, 3.803, 18.188], [4.887, 5.809, 23.762], [3.529, 9.693, 19.836], [2.444, 5.809, 23.806], [3.489, 3.874, 19.739], [9.177, 9.723, 15.354], [8.763, 3.832, 18.73], [4.889, 9.311, 23.756], [6.25, 5.806, 22.283], [2.786, 6.589, 16.275], [2.954, 9.87, 12.595], [2.164, 7.696, 18.591], [4.31, 3.486, 13.211], [8.454, 4.131, 15.127], [6.842, 1.008, 16.023], [5.31, 6.654, 15.854], [3.969, 10.106, 14.055], [8.735, 0.572, 19.48], [2.422, 10.469, 17.439], [7.266, 2.819, 13.124], [6.108, 8.091, 12.64], [9.053, 8.489, 16.622], [10.146, 3.856, 14.724], [0.478, 1.338, 18.176], [10.154, 5.32, 12.094], [2.605, 0.754, 11.564], [6.006, 6.856, 10.448]]}, "structure_after_r2SCAN": {"cell_angstrom": [10.5, 10.5, 29.0], "elements": "Si Si O O Si O Si O Si Si O O O O O O Si O O Si O O Si O O O O O Si O O O O Si O O Si Si O O Si O Si Si O O Si Si O O O O O O Si O O O O O O O Si O O Si O Si Si O O Si O O O Hf Hf O Hf Hf O Hf Hf O O O O O O Hf O O O O O O O O O Hf Hf O O O Hf Hf O O O Hf O O O O Hf O Hf O O Hf Hf O Hf Hf Hf Hf O O O O O Hf O Hf O O O O O Hf O O O Hf O O O O O Tl Tl Ge Tl O Tl O Ge Ge O O Ge O", "tags": "101011110001111000100001101100000001100111100011101010011100011000010001112212221112122122111221222121121112122221211122121121211122221121211122111111111111111111", "positions_angstrom": [[0.68, 4.078, 11.938], [3.743, 7.962, 6.229], [1.373, 8.899, 14.925], [6.683, 7.696, 8.124], [9.068, 6.452, 11.855], [1.199, 7.765, 9.582], [6.411, 9.681, 12.12], [2.707, 5.616, 9.262], [7.82, 4.75, 7.282], [2.595, 2.684, 7.558], [5.491, 1.182, 6.395], [0.91, 0.968, 15.049], [4.1, 9.029, 15.273], [5.61, 10.567, 13.202], [5.972, 9.964, 10.576], [7.615, 5.301, 8.8], [2.109, 6.927, 8.538], [10.08, 1.79, 8.395], [9.308, 7.827, 12.666], [6.416, 6.373, 9.008], [4.412, 10.348, 8.357], [3.906, 3.559, 7.878], [4.159, 0.345, 6.821], [7.966, 10.084, 12.261], [0.395, 5.587, 17.64], [9.396, 4.462, 7.119], [4.058, 1.193, 10.584], [2.394, 2.058, 12.697], [6.806, 7.455, 6.512], [1.114, 6.364, 7.406], [6.284, 1.548, 8.892], [2.072, 2.208, 8.995], [2.573, 7.153, 5.377], [4.028, 4.717, 8.999], [5.128, 5.672, 8.346], [0.307, 3.259, 10.571], [10.085, 8.046, 9.63], [6.64, 1.864, 7.326], [7.368, 5.939, 6.257], [2.242, 4.632, 12.018], [0.323, 10.049, 14.574], [7.563, 5.899, 12.27], [9.413, 9.362, 12.133], [9.496, 8.738, 6.584], [3.752, 9.564, 5.929], [1.523, 3.654, 6.885], [3.306, 2.57, 13.955], [0.649, 1.955, 9.659], [4.396, 4.174, 10.496], [0.493, 5.216, 5.189], [4.761, 5.879, 12.453], [6.892, 3.44, 7.049], [0.092, 3.126, 13.144], [9.544, 8.254, 8.145], [1.056, 6.641, 5.814], [9.206, 6.845, 10.28], [9.792, 9.331, 10.554], [1.114, 0.717, 10.641], [3.296, 7.754, 7.793], [2.926, 1.389, 6.668], [8.011, 1.134, 6.929], [10.5, 10.167, 12.977], [3.883, 4.563, 12.0], [10.473, 7.84, 5.632], [5.292, 7.533, 5.896], [9.605, 1.288, 6.901], [10.063, 10.273, 6.519], [5.191, 0.527, 9.621], [0.107, 3.94, 6.181], [7.954, 8.522, 6.042], [10.096, 2.412, 5.792], [6.12, 6.653, 12.028], [3.792, 1.838, 19.498], [1.052, 9.466, 20.062], [2.432, 4.136, 21.893], [9.151, 0.635, 23.275], [7.012, 4.253, 19.255], [5.15, 7.64, 21.699], [3.905, 0.637, 23.284], [6.566, 2.386, 22.174], [9.128, 7.204, 18.977], [2.45, 8.604, 16.585], [1.906, 5.092, 16.361], [10.402, 4.139, 21.689], [2.693, 3.383, 15.212], [10.401, 0.638, 21.692], [5.201, 2.39, 23.651], [6.593, 9.341, 20.021], [5.15, 0.641, 21.697], [1.318, 5.887, 22.174], [9.032, 6.934, 15.861], [7.833, 8.928, 17.381], [5.883, 0.644, 17.659], [10.399, 7.638, 21.69], [2.431, 7.639, 21.894], [0.268, 3.285, 16.271], [10.449, 2.39, 23.649], [8.009, 9.388, 23.698], [8.008, 5.883, 23.704], [1.765, 1.791, 16.595], [6.565, 9.387, 22.176], [7.279, 5.571, 17.634], [5.22, 4.058, 18.477], [2.758, 2.387, 23.71], [0.51, 7.62, 19.326], [2.181, 0.569, 19.412], [1.418, 2.528, 20.152], [2.759, 9.388, 23.709], [6.628, 2.328, 20.043], [3.903, 7.637, 23.286], [7.68, 0.637, 21.883], [5.151, 4.144, 21.699], [2.43, 0.637, 21.896], [3.625, 5.823, 20.086], [1.318, 2.387, 22.178], [3.858, 1.254, 14.724], [9.009, 5.245, 16.841], [6.717, 5.997, 20.117], [10.45, 9.383, 23.649], [9.154, 7.633, 23.276], [0.44, 4.068, 19.269], [8.007, 2.384, 23.698], [5.437, 0.612, 19.48], [7.204, 7.731, 18.938], [1.317, 9.386, 22.178], [4.067, 7.699, 19.706], [7.681, 4.137, 21.884], [0.721, 5.36, 14.766], [0.351, 8.563, 17.391], [5.309, 7.578, 18.21], [7.677, 7.635, 21.891], [3.903, 4.137, 23.285], [10.449, 5.884, 23.646], [9.154, 4.134, 23.274], [0.994, 5.784, 20.091], [2.298, 3.846, 18.047], [5.2, 5.888, 23.661], [3.807, 9.765, 19.736], [2.757, 5.888, 23.705], [3.712, 3.936, 19.636], [9.386, 9.738, 15.288], [9.015, 3.91, 18.692], [5.202, 9.39, 23.655], [6.563, 5.885, 22.182], [2.987, 6.656, 16.16], [3.03, 9.881, 12.557], [2.433, 7.756, 18.508], [4.39, 3.5, 13.144], [8.6, 4.178, 15.079], [7.122, 0.921, 15.931], [5.576, 6.731, 15.829], [4.068, 10.143, 13.995], [9.04, 0.628, 19.405], [2.625, 10.556, 17.345], [7.351, 2.855, 13.216], [6.149, 8.15, 12.612], [9.295, 8.497, 16.545], [10.29, 3.888, 14.683], [0.699, 1.428, 18.147], [10.202, 5.357, 12.065], [2.629, 0.761, 11.548], [6.048, 6.861, 10.451]]}, "run_times": ["melt and quench of 2 cells with the learned potential PET-MAD, 64 runs (162 atoms): 2,270 to 5,699 s each on 4 vCPUs (AMD EPYC, Intel Xeon).", "r²SCAN relaxation, 128 runs (162 atoms): 89 to 699 s each on 16 vCPUs (AMD EPYC, Intel Xeon).", "HSE06 single point, 4 runs (162 atoms): 408 to 1,136 s each on 16 vCPUs (AMD EPYC, Intel Xeon)."]}